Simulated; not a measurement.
{"formula": "C13H11BrO2", "space_group": "P2_1", "property": "electric field gradients and quadrupole couplings", "method": {"name": "r²SCAN+rVV10", "program": "dft", "known_error": "In our tests on 74 crystals, 83 quadrupole couplings of various elements lay typically 10% from the measured ones, and within 25% four times in five, though small ones can be far off."}, "notes": ["The gradients are for atoms at rest. Vzz is the tensor's principal value of largest size. A coupling is the size of eQVzz/h, for the isotope's tabulated quadrupole moment Q (Stone, IAEA, INDC(NDS)-0833, 2021). A site's number counts its element's sites in the structure's order.", "Our tests had no ²H. Where water or a CH₃, NH₃ or NH₄ group turns, a measured coupling is an average, and can be far smaller.", "The remaining notes are on the crystal's structure and ground state.", "In a crystal of molecules, the gap in r²SCAN+rVV10 was typically 35 to 45% narrower than by G₀W₀ in our tests."], "caution": "Some of these results are doubtful; see the notes after them.", "structure": {"cell": {"a": 7.437, "b": 6.565, "c": 10.635, "beta": 93.07}, "sites": [["C", "2a", 0.0395, 0.0017, 0.3532], ["C", "2a", 0.0413, 0.9741, 0.4905], ["C", "2a", 0.0562, 0.0108, 0.0921], ["C", "2a", 0.0667, 0.0177, 0.9623], ["C", "2a", 0.0894, 0.5202, 0.115], ["C", "2a", 0.1132, 0.4747, 0.7194], ["C", "2a", 0.1124, 0.5, 0.8534], ["C", "2a", 0.2054, 0.0741, 0.2914], ["C", "2a", 0.2223, 0.9522, 0.5603], ["C", "2a", 0.2554, 0.5101, 0.0608], ["C", "2a", 0.2698, 0.4986, 0.9322], ["C", "2a", 0.3743, 0.0655, 0.4992], ["C", "2a", 0.379, 0.0098, 0.3605], ["H", "2a", 0.0824, 0.531, 0.2164], ["H", "2a", 0.1981, 0.0232, 0.9234], ["H", "2a", 0.2006, 0.241, 0.2869], ["H", "2a", 0.207, -0.0027, 0.6582], ["H", "2a", 0.2362, 0.4283, 0.6767], ["H", "2a", 0.2508, 0.7877, 0.5607], ["H", "2a", 0.3536, 0.2298, 0.508], ["H", "2a", 0.4003, 0.4869, 0.8919], ["H", "2a", 0.3957, 0.8453, 0.3491], ["H", "2a", 0.4906, 0.0862, 0.317], ["H", "2a", 0.5033, 0.029, 0.548], ["O", "2a", 0.0991, 0.4656, 0.4536], ["O", "2a", 0.2115, 0.9992, 0.1638], ["Br", "2a", 0.4676, 0.5045, 0.1688]], "relaxed_in": "r²SCAN+rVV10", "starting_structure": "a measured one from the Crystallography Open Database"}, "values": {"sites": {"C1": {"Vzz_1e21_V_per_m2": 2.05, "asymmetry": 0.54}, "C2": {"Vzz_1e21_V_per_m2": 4.86, "asymmetry": 0.2}, "C3": {"Vzz_1e21_V_per_m2": -3.49, "asymmetry": 0.09}, "C4": {"Vzz_1e21_V_per_m2": 2.21, "asymmetry": 0.13}, "C5": {"Vzz_1e21_V_per_m2": 2.92, "asymmetry": 0.23}, "C6": {"Vzz_1e21_V_per_m2": 3.62, "asymmetry": 0.31}, "C7": {"Vzz_1e21_V_per_m2": 1.83, "asymmetry": 0.14}, "C8": {"Vzz_1e21_V_per_m2": 4.41, "asymmetry": 0.25}, "C9": {"Vzz_1e21_V_per_m2": -0.48, "asymmetry": 0.8}, "C10": {"Vzz_1e21_V_per_m2": 3.31, "asymmetry": 0.95}, "C11": {"Vzz_1e21_V_per_m2": 2.58, "asymmetry": 0.1}, "C12": {"Vzz_1e21_V_per_m2": -0.82, "asymmetry": 0.96}, "C13": {"Vzz_1e21_V_per_m2": -0.6, "asymmetry": 0.72}, "H1": {"Vzz_1e21_V_per_m2": 2.74, "asymmetry": 0.07, "isotope": "2H", "quadrupole_coupling_size_MHz": 0.19, "highest_NQR_line_MHz": 0.145}, "H2": {"Vzz_1e21_V_per_m2": 2.88, "asymmetry": 0.07, "isotope": "2H", "quadrupole_coupling_size_MHz": 0.199, "highest_NQR_line_MHz": 0.153}, "H3": {"Vzz_1e21_V_per_m2": 2.55, "asymmetry": 0.06, "isotope": "2H", "quadrupole_coupling_size_MHz": 0.176, "highest_NQR_line_MHz": 0.135}, "H4": {"Vzz_1e21_V_per_m2": 2.77, "asymmetry": 0.03, "isotope": "2H", "quadrupole_coupling_size_MHz": 0.191, "highest_NQR_line_MHz": 0.145}, "H5": {"Vzz_1e21_V_per_m2": 2.83, "asymmetry": 0.03, "isotope": "2H", "quadrupole_coupling_size_MHz": 0.196, "highest_NQR_line_MHz": 0.148}, "H6": {"Vzz_1e21_V_per_m2": 2.64, "asymmetry": 0.02, "isotope": "2H", "quadrupole_coupling_size_MHz": 0.182, "highest_NQR_line_MHz": 0.137}, "H7": {"Vzz_1e21_V_per_m2": 2.69, "asymmetry": 0.03, "isotope": "2H", "quadrupole_coupling_size_MHz": 0.186, "highest_NQR_line_MHz": 0.141}, "H8": {"Vzz_1e21_V_per_m2": 2.83, "asymmetry": 0.08, "isotope": "2H", "quadrupole_coupling_size_MHz": 0.195, "highest_NQR_line_MHz": 0.15}, "H9": {"Vzz_1e21_V_per_m2": 2.69, "asymmetry": 0.01, "isotope": "2H", "quadrupole_coupling_size_MHz": 0.186, "highest_NQR_line_MHz": 0.14}, "H10": {"Vzz_1e21_V_per_m2": 2.76, "asymmetry": 0.01, "isotope": "2H", "quadrupole_coupling_size_MHz": 0.191, "highest_NQR_line_MHz": 0.144}, "H11": {"Vzz_1e21_V_per_m2": 2.72, "asymmetry": 0.02, "isotope": "2H", "quadrupole_coupling_size_MHz": 0.188, "highest_NQR_line_MHz": 0.142}, "O1": {"Vzz_1e21_V_per_m2": -17.2, "asymmetry": 0.17, "isotope": "17O", "quadrupole_coupling_size_MHz": 10.6, "highest_NQR_line_MHz": 3.17}, "O2": {"Vzz_1e21_V_per_m2": 16.7, "asymmetry": 0.8, "isotope": "17O", "quadrupole_coupling_size_MHz": 10.4, "highest_NQR_line_MHz": 2.83}, "Br": {"Vzz_1e21_V_per_m2": 72.7, "asymmetry": 0.07, "Vzz_axis": "towards a neighbouring C", "isotope": "79Br", "quadrupole_coupling_size_MHz": 543, "highest_NQR_line_MHz": 272}}}, "ground_state": {"method": "r²SCAN+rVV10", "program": "dft", "energy_above_hull_meV_per_atom": 214, "magnetic_order": "none"}, "notes_on_the_results": {"notes": ["Among the atoms of Br, Vzz lies along 2 different directions.", "By Löwdin's projections, Br's p orbital along the axis of Vzz holds 1.22 electrons, and the two across it 1.94 each on average. These counts move charge from anions to cations, so they compare only between sites with like neighbours, and to about 0.03 electron. In our tests such counts followed large changes of a gradient, but not always those of about 10%.", "Where the asymmetry is near 1, Vzz's sign and axis say little.", "The remaining notes are on the crystal's structure and ground state.", "Its volume ends 7% smaller than in the measured structure from which it began. The calculation leaves out thermal and zero-point expansion."]}, "run_times": {"this_property": ["r²SCAN+rVV10 single point with electric field gradients (54 atoms, 80 k-points): 24 s on 16 vCPUs (AMD EPYC).", "r²SCAN+rVV10 single point (54 atoms, 80 k-points): 38 s on 16 vCPUs (AMD EPYC).", "Together these used 17 vCPU-minutes."]}}